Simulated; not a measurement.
{"formula": "TeSe2", "space_group": "C2", "property": "Bader charges", "method": {"name": "r²SCAN+rVV10, with Bader's analysis of the density", "program": "our DFT code", "known_error": "In our tests on over 100 crystals, our DFT code's and VASP's mean charges of an element differed by 0.01 e in the median, and by about 0.3 e at most, in perchlorates, where our DFT code's match a calculation with all the electrons."}, "notes": ["A Bader charge is not an oxidation state: in a salt it's usually smaller, and in an alloy it also counts how the atoms share the space.", "Our own script averages the atoms' charges, and gives any maximum of the density on a bond between two like atoms of a non-metal or metalloid to those atoms.", "The values leave out spin–orbit coupling.", "The remaining notes are on the crystal's structure and ground state.", "Without spin–orbit coupling, a narrow gap in r²SCAN+rVV10 of a compound of Sb, Te, Hg or Tl can be too wide as well as too narrow."], "values": {"mean_charges_e": {"Te": 0.39, "Se": -0.19}, "mean_basin_volumes_Å3": {"Te": 31.4, "Se": 27.5}}, "structure": {"cell": {"a": 7.6, "b": 4.257, "c": 5.345, "beta": 91.11}, "sites": [["Te", "2a", 0, 0, 0], ["Se", "4c", 0.1157, 0.6172, 0.6599]], "relaxed_in": "r²SCAN+rVV10", "starting_structure": "a calculated one from the Materials Project"}, "ground_state": {"method": "r²SCAN+rVV10", "program": "our DFT code", "energy_above_hull_meV_per_atom": 0, "magnetic_order": "none"}, "run_times": {"this_property": ["Our DFT code, r²SCAN+rVV10 single point with Bader charges (3 atoms, 480 k-points): 14 s on 4 vCPUs (AMD EPYC)."]}}